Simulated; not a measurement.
{"formula": "In2VCl2F2", "space_group": "C2/m", "property": "Bader charges", "method": {"name": "r²SCAN+U+rVV10 (U = 1 eV on V), with Bader's analysis of the density", "program": "our DFT code", "known_error": "In our tests on over 100 crystals, our DFT code's and VASP's mean charges of an element differed by 0.01 e in the median, and by about 0.3 e at most, in perchlorates, where our DFT code's match a calculation with all the electrons."}, "notes": ["A Bader charge is not an oxidation state: in a salt it's usually smaller, and in an alloy it also counts how the atoms share the space.", "Our own script averages the atoms' charges, and gives any maximum of the density on a bond between two like atoms of a non-metal or metalloid to those atoms.", "The remaining notes are on the crystal's structure and ground state.", "In our tests on five chlorides and bromides, the gap in r²SCAN with a U was up to 1.5 eV too narrow. We have tested no fluoride, whose gap may be several eV too narrow.", "r²SCAN+U+rVV10 can choose the wrong magnetic order, or give one to a crystal that really has none."], "values": {"mean_charges_e": {"In": 0.85, "V": 1.5, "Cl": -0.77, "F": -0.83}, "mean_basin_volumes_Å3": {"In": 27.4, "V": 10.7, "Cl": 28.3, "F": 13.1}}, "structure": {"cell": {"a": 12.476, "b": 3.534, "c": 8.093, "beta": 123.74}, "sites": [["In", "4i", 0.1664, 0, 0.7277], ["V", "2a", 0, 0, 0], ["Cl", "4i", 0.4228, 0, 0.7413], ["F", "4i", 0.1801, 0, 0.0421]], "relaxed_in": "r²SCAN+U+rVV10 (U = 1 eV on V)", "starting_structure": "a calculated one from the Alexandria database"}, "ground_state": {"method": "r²SCAN+U+rVV10", "program": "our DFT code", "energy_above_hull_meV_per_atom": 47, "magnetic_order": "antiferromagnetic"}, "run_times": {"this_property": ["Our DFT code, r²SCAN+U+rVV10 single point with Bader charges (14 atoms, 144 k-points, spin-polarised): 39 s on 16 vCPUs (AMD EPYC)."]}}